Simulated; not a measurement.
{"formula": "Na4Sc3UTe8", "space_group": "R-3m", "property": "band gap", "method": {"name": "HSE06, without phonons or spin–orbit coupling", "program": "dft", "known_error": "We have no test on such magnets, and in our tests on four magnetic dioxides of actinides HSE06 missed the measured gap by 0.3 eV on average."}, "notes": ["Spin–orbit coupling, which is left out, splits the 5f bands of uranium, and may change this gap markedly.", "HSE06 with spin–orbit coupling isn't set up here for magnets.", "The remaining notes are on the crystal's structure and ground state.", "A partly filled 5f shell has several states in r²SCAN, and a calculation can end in one that is up to 0.1 eV per atom above the lowest, with another gap and another ranking of the magnetic orders.", "The ground state's moments on uranium are the spins alone, without the orbital moments that spin–orbit coupling brings. The real moments on uranium, and their order, may be quite different, or they may vanish.", "The ground state's band edges weren't searched for again with spin–orbit coupling, so its gap with that may be too wide. The ground state's two gaps alone don't show whether spin–orbit coupling has inverted the bands.", "r²SCAN+rVV10 can choose the wrong magnetic order, or give one to a crystal that really has none."], "structure": {"cell": {"a": 8.588, "c": 22.236}, "sites": [["Na", "3a", 0, 0, 0], ["Na", "9e", 0.5, 0, 0], ["Sc", "9d", 0.5, 0, 0.5], ["U", "3b", 0, 0, 0.5], ["Te", "6c", 0, 0, 0.2403], ["Te", "18h", 0.1589, 0.8411, 0.09]], "relaxed_in": "r²SCAN+rVV10", "starting_structure": "a calculated one from the Alexandria database"}, "values": {"band_gap_eV": 1.04, "gap_type": null, "least_direct_gap_eV": null, "band_gap_with_spin_orbit_eV": null}, "ground_state": {"method": "r²SCAN+rVV10", "program": "dft", "energy_above_hull_meV_per_atom": 14, "band_gap_eV": 0.19, "band_gap_with_spin_orbit_eV": 0.07, "magnetic_order": "antiferromagnetic", "kind_of_order_is_decided_in_this_method": false}, "notes_on_the_results": {"notes": ["Whether the gap is direct is left open, since the calculated cell, of 32 atoms, is nearly 8 copies of a smaller one, whose bands it folds together."]}, "run_times": {"this_property": ["HSE06 single point with band energies, 2 runs (32 atoms, 9 k-points, bands at 6 k-points, spin-polarised): 19 to 20 min each on 32 vCPUs (Intel Xeon).", "PBEsol+U single point, 2 runs (32 atoms, 3 k-points, spin-polarised): 47 s to 9.1 min each on 4 vCPUs.", "PBEsol+U search for the lowest filling of the orbitals (32 atoms, 3 k-points, spin-polarised, light settings): 13 min on 4 vCPUs (Intel Xeon).", "Together these used 22 vCPU-hours."]}}